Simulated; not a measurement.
{"formula": "CuZn2(AsO4)2", "space_group": "P-1", "property": "band gap", "method": {"name": "HSE06, without phonons or spin–orbit coupling", "program": "dft", "known_error": "In our tests on nine magnetic oxides of copper, HSE06's gap was always wider than the measured one, by 1.4 eV on average."}, "notes": ["Whether the gap is direct is judged in the zone of the magnetic cell, which is twice as large as the crystal's primitive cell and folds its bands.", "Excitations within a partly filled d shell can absorb light far below this gap.", "The remaining notes are on the crystal's structure and ground state.", "r²SCAN can choose the wrong magnetic order, or give one to a crystal that really has none."], "structure": {"cell": {"a": 5.072, "b": 5.303, "c": 6.691, "alpha": 69.67, "beta": 86.9, "gamma": 67.95}, "sites": [["Cu", "1a", 0, 0, 0], ["Zn", "2i", 0.2708, 0.2364, 0.3131], ["As", "2i", 0.3638, 0.3602, 0.7751], ["O", "2i", 0.1318, 0.6984, 0.6518], ["O", "2i", 0.2327, 0.2074, 0.0068], ["O", "2i", 0.3166, 0.6284, 0.1664], ["O", "2i", 0.4094, 0.1541, 0.6217]], "relaxed_in": "r²SCAN", "starting_structure": "a measured one from the Crystallography Open Database"}, "values": {"band_gap_eV": 4.08, "gap_type": "indirect, but nearly direct", "least_direct_gap_eV": 4.09, "sizes_of_the_largest_moments_within_atomic_spheres_μB": {"Cu": 0.76}}, "ground_state": {"method": "r²SCAN", "program": "dft", "energy_above_hull_meV_per_atom": 0, "band_gap_eV": 1.81, "magnetic_order": "antiferromagnetic"}, "run_times": {"this_property": ["HSE06 single point with band energies (26 atoms, 24 k-points, bands at 1 k-point, spin-polarised): 2.8 min on 16 vCPUs (AMD EPYC)."]}}